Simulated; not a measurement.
{"formula": "Y3Ir2Si2", "space_group": "Cmcm", "property": "Mössbauer parameters", "of": {"nucleus": "193Ir"}, "method": {"name": "r²SCAN", "program": "dft", "known_error": "These runs use's own PAW data, which differ from the ground state's."}, "notes": ["Spin–orbit coupling is left out, which can move the gradients at and beside Ir. In our tests it moved some heavy elements' by next to nothing, and Bi's in Bi₂Se₃ by over half.", "Where the asymmetry is near 1, the signs and Vzz's axis say little."], "caution": "The crystal's structure or ground state is in some doubt; see the notes after the results.", "values": {"sites": {"Ir1": {"isomer_shift_mm_per_s": 0.5, "quadrupole_splitting_mm_per_s": 2.71, "Vzz_1e21_V_per_m2": 15.7, "asymmetry": 0.88, "Vzz_axis": "at 85° to its shortest bond (to Si)"}, "Ir2": {"isomer_shift_mm_per_s": 1.89, "quadrupole_splitting_mm_per_s": 5.82, "Vzz_1e21_V_per_m2": 37.4, "asymmetry": 0.23, "Vzz_axis": "along a"}}, "mean_isomer_shift_mm_per_s": 1.19}, "structure": {"cell": {"a": 4.064, "b": 10.384, "c": 13.24}, "sites": [["Y", "4c", 0, 0.0159, 0.25], ["Y", "8f", 0, 0.2757, 0.6045], ["Ir", "4a", 0, 0, 0], ["Ir", "4c", 0, 0.3131, 0.25], ["Si", "8f", 0, 0.4366, 0.0889]], "relaxed_in": "r²SCAN", "starting_structure": "a guess, made by putting other elements into another crystal's structure, and relaxing or resizing it with learned potentials"}, "ground_state": {"method": "r²SCAN", "program": "dft", "energy_above_hull_meV_per_atom": 0, "magnetic_order": "none"}, "notes_on_the_results": {"notes": ["The parameters are for atoms at rest. Velocities are for the γ ray of 73 keV. The splitting has the sign of eQVzz, for the ground level's tabulated quadrupole moment Q of +751 mb (Stone, IAEA, INDC(NDS)-0833, 2021). A site's number counts its element's sites in the structure's order.", "By Löwdin's projections in the DFT code, Ir1's d orbitals hold 8.05 electrons, and dxy + dx²−y² − (dxz + dyz)/2 − dz² is −0.14, with z along the axis of Vzz; Ir2's d orbitals hold 8.13 electrons, and dxy + dx²−y² − (dxz + dyz)/2 − dz² is −0.11, with z along the axis of Vzz. These counts move charge from anions to cations, so they compare only between sites with like neighbours, and to about 0.03 electron. A positive imbalance makes Vzz more positive, but uneven p orbitals, which aren't counted, often outweigh it.", "The isomer shift is against Ir metal, from the density at the nucleus by a straight line that is fitted to the measured shifts of 7 sites. So few sites make the known error itself unsure, and five of them are complex ions, which we calculated in salts of our own choice.", "The remaining notes are on the crystal's structure and ground state.", "Learned potentials relaxed some other structures of this formula and put them higher, and DFT didn't calculate them, so one may still be lower."]}, "run_times": {"this_property": ["r²SCAN single point with electric field gradients (14 atoms, 648 k-points): 2.9 min on 4 vCPUs (Intel Xeon).", "r²SCAN single point with electric field gradients on a coarser k-mesh as a check (14 atoms, 324 k-points): 31 s on 4 vCPUs (Intel Xeon).", "r²SCAN single point (14 atoms, 324 k-points): 11 s on 16 vCPUs (AMD EPYC).", "Together these used 17 vCPU-minutes."]}}